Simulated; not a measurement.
{"formula": "Rb2AcPaTe4", "space_group": "P2/m", "property": "magnetic ground state among collinear orders", "method": {"name": "r²SCAN+rVV10", "program": "dft", "known_error": "On compounds of Ce, Yb and the actinides in our tests, it told rightly whether a magnet has a net moment or is an antiferromagnet in 29 of 41, and gave moments to 30 of 43 that have no magnetic order."}, "notes": ["The moments are spins alone, and a site's is that within a sphere whose radius is about 0.4 of its atom's shortest bond.", "The values with spin–orbit coupling rest on a further run, with no atom moved and the spins started along c. All the others leave it out.", "Few compounds of Pa have been made, so a missing competing phase is likelier than usual.", "A partly filled 5f shell has several states in r²SCAN, and a calculation can end in one that is up to 0.1 eV per atom above the lowest, with another gap and another ranking of the magnetic orders. In our tests, r²SCAN's volumes for metals with moments on uranium, plutonium or americium ran from 6% too small to 15% too large.", "The fillings of the 5f orbitals in these states weren't compared, so some of the difference between them may not be a coupling of the spins.", "DFT can miss strong correlation in the 5f bands of protactinium, so the real states at the Fermi level may be quite different.", "r²SCAN+rVV10 can give a metal moments that are too large, or that the real one lacks, and can choose the wrong order."], "caution": "Some of these results are doubtful; see the notes after them.", "structure": {"cell": {"a": 8.177, "b": 4.68, "c": 8.897, "beta": 107.64}, "sites": [["Rb", "1a", 0, 0, 0], ["Rb", "1e", 0.5, 0.5, 0], ["Ac", "1f", 0, 0.5, 0.5], ["Pa", "1g", 0.5, 0, 0.5], ["Te", "2m", 0.251, 0, 0.7164], ["Te", "2n", 0.275, 0.5, 0.2908]], "relaxed_in": "r²SCAN+rVV10", "starting_structure": "a calculated one from the Alexandria database"}, "values": {"magnetic_order": "antiferromagnetic", "kind_of_order_is_decided_in_this_method": true, "net_moment_μB_per_formula_unit": 0.0, "site_moments_μB": {"Pa": [1.59, -1.59]}, "with_spin_orbit": {"sizes_of_spin_moments_μB": {"Pa": 1.46}}, "without_it_on_the_same_k_points": {"sizes_of_spin_moments_μB": {"Pa": 1.58}}, "list_of_orders": [{"order": "the ground state's order (spins opposed in none of the Pa–Pa pairs at 4.65 Å, all at 8.20 Å and all at 8.91 Å)", "energy_meV_per_magnetic_atom": -28}, {"order": "spins opposed in none of the Pa–Pa pairs at 4.65 Å, none at 8.20 Å and all at 8.91 Å", "energy_meV_per_magnetic_atom": -2.2}, {"order": "parallel spins", "energy_meV_per_magnetic_atom": 0}, {"order": "spins opposed in none of the Pa–Pa pairs at 4.65 Å, all at 8.20 Å and none at 8.91 Å", "energy_meV_per_magnetic_atom": 7.7}, {"order": "spins opposed in all of the Pa–Pa pairs at 4.65 Å, none at 8.20 Å and all at 8.91 Å", "energy_meV_per_magnetic_atom": 67}]}, "ground_state": {"method": "r²SCAN+rVV10", "program": "dft", "energy_above_hull_meV_per_atom": 30}, "notes_on_the_results": {"notes": ["By their coarse meshes of k-points, the list's energies can be several meV off.", "The moments on protactinium are the spins alone, without the orbital moment, which opposes the spin and is usually as large or larger. The real moments on protactinium, and their order, may be quite different, and in many such metals they vanish.", "Spins are parallel out to 4.68 Å, and opposed in all of the Pa–Pa pairs at 8.18 Å and in all at 8.90 Å. The spins form alternating (1 0 −1) layers, 6.9 Å apart.", "This is the lowest state found from nine collinear starts. The list's distances and energies, per Pa, are from rougher runs with fewer k-points, on the structure relaxed from parallel spins. With the two compared states relaxed and with the full k-points, this state lies 29 meV per Pa below parallel spins. The list leaves out further states, from +75 up.", "Spin–orbit coupling takes the ground state's density of states at the Fermi level from 0.29 to 0.57 per eV per atom. So large a change may come from a sharp peak, and is then unreliable."]}}